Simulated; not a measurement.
{"formula": "AgSe2Br6", "space_group": "P-1", "property": "band gap", "method": {"name": "HSE06, without phonons or spin–orbit coupling", "program": "dft", "known_error": "We have no test on such magnets, and in our tests on 44 magnetic insulators of 3d metals HSE06 missed the measured gap by 0.7 eV on average."}, "notes": ["Whether the gap is direct is judged in the zone of the magnetic cell, which is twice as large as the crystal's primitive cell and folds its bands.", "The remaining notes are on the crystal's structure and ground state.", "r²SCAN+rVV10 can choose the wrong magnetic order, or give one to a crystal that really has none."], "structure": {"cell": {"a": 4.161, "b": 7.791, "c": 8.819, "alpha": 102.39, "beta": 102.7, "gamma": 89.03}, "sites": [["Ag", "1a", 0, 0, 0], ["Se", "2i", 0.3503, 0.2366, 0.2357], ["Br", "2i", 0.0763, 0.4961, 0.2098], ["Br", "2i", 0.2533, 0.1966, 0.4757], ["Br", "2i", 0.3396, 0.1517, 0.8481]], "relaxed_in": "r²SCAN+rVV10", "starting_structure": "a calculated one, made by putting other elements into a structure from the Materials Project or the Crystallography Open Database and relaxing it with the learned potential PET-OMat"}, "values": {"band_gap_eV": 0.7, "gap_type": "indirect", "least_direct_gap_eV": 0.89, "sizes_of_the_largest_moments_within_atomic_spheres_μB": {"Ag": 0.22, "Se": 0.11}}, "ground_state": {"method": "r²SCAN+rVV10", "program": "dft", "energy_above_hull_meV_per_atom": 35, "band_gap_eV": 0.1, "magnetic_order": "antiferromagnetic"}, "run_times": {"this_property": ["HSE06 single point with band energies, 2 runs (18 atoms, 18 k-points, spin-polarised): 53 s (bands at 11 k-points) and 53 s (bands at 7 k-points) on 32 vCPUs (Intel Xeon).", "PBEsol+U single point (18 atoms, 6 k-points, spin-polarised): 9 s on 4 vCPUs (Intel Xeon).", "HSE06 single point (18 atoms, 18 k-points, spin-polarised): 26 s on 32 vCPUs (Intel Xeon).", "Together these used 71 vCPU-minutes."]}}